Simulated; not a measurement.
{"fragment": "cyclo[CH2CHCHCHCHCHCHCH]", "formula": "C8H9", "face": "η₂-CuAl(001)", "about": "Part of a network of reactions for the thermal atomic layer deposition of CuAl on itself. The slab was cut from the crystal at rev-vdW-DF2's lattice (a = 12.064, b = 4.085, c = 6.914 Å), and is 11.3 Å thick, with its lowest 70% of atoms held and Al and Cu outermost. That cell is monoclinic, with β = 124.9°. In rev-vdW-DF2 it had the lowest surface energy of 43 endings of 6 low-index faces that aren't polar, each in its smallest cell, at chemical potentials midway between those of the film's equilibria with its two neighbouring solids. In rev-vdW-DF2's tests of this slab with Cl, CO and an adatom, a finer k-mesh than the energies' moved an energy of adsorption by up to 0.02 eV (1.6%), a wider cell (where the site was the same) by 0.01 eV (1.1%), and more held layers by 0.05 eV (3.6%), where the percentages are of those energies' mean size. The film is taken to be this form of the crystal, though it may grow in another, or be amorphous.", "method": "Plane-wave PAW DFT. rev-vdW-DF2 made the structures and vibrations, from starts that learned potentials proposed, and r²SCAN+rVV10, optB88-vdW and RPBE are single points on those structures. optB88-vdW is close kin to rev-vdW-DF2, so their agreement shows little, and RPBE has no dispersion, so it binds large fragments too weakly. A star marks what is adsorbed. Each fragment is alone in its cell on a clean face, where a film that grows is crowded and rough. Energies are electronic, with no zero-point energy unless they say so. The slab is Al60Cu55, with its lowest 80 atoms held, in a cell of 1.23 nm² by 27.5 Å, with a dipole correction. Its k-mesh is 2×2 shifted for structures and 3×3 shifted for energies, which are extrapolated from a Gaussian smearing of 0.2 eV. Each energy had a search for lower electronic states. rev-vdW-DF2's also tested for a magnet, and the other methods have spin only where it found one. Free molecules and solids were relaxed in rev-vdW-DF2 too, in cells and meshes of their own, and each method has one cutoff for them and the slab. Atoms count as bonded within 1.22 times the sum of their covalent radii plus 0.1 Å, and hollows of different stacking aren't told apart. Wavenumbers are with the slab held still, so by the reduced mass the stretch of a bond to one of its atoms is too low, by up to about half where that atom is much the lighter.", "search": "The learned potential PET-MAD relaxed 112 starts, which were made by docking it at random sites. It then tried 96 changes to the lowest. Another learned potential relaxed 144 more starts. DFT relaxed 5 of the proposed structures.", "known_errors": ["Against 9 binding energies of H, O and small molecules on Ru, Rh and Ir, derived from measurements, the mean absolute error was 0.33 eV (29% of the mean size) in rev-vdW-DF2, 0.49 (43%) in r²SCAN+rVV10, 0.33 (29%) in optB88-vdW and 0.29 (25%) in RPBE. In rev-vdW-DF2, all of them were too strong. RPBE's error is mostly that of NH₃ and two alkanes, which it binds too weakly or not at all. In rev-vdW-DF2, 7 differences between them of over 0.2 eV (0.61 on average) were 25% off, and 100% had the right sign. So rev-vdW-DF2 missed our pass mark (0.2 eV and 25%, with differences under 50% off and 85% right in sign). Trends between faces are barely tested. No measured case had a halogen, a precursor or a large ligand, or was on Mo or a compound.", "A random 75 early fragments were searched again, about three times as hard and from another seed. In rev-vdW-DF2 that found a state over 0.1 eV lower (3% of a mean formation energy) in 6 of them, by at most 0.8 eV. The larger ones among them had had about 50 to 65 starts on PET-MAD, where later ones have 112."], "first_starts_that_became_something_else_on_PET-MAD": {"[CH]1[CH][CH]2[CH][CH][CH2][CH]2[CH]1*": 4, "[CH]1[CH][CH]2[CH][CH][CH]2[CH][CH2]1*": 2, "[CH]1[CH][CH2][CH]2[CH][CH][CH]2[CH]1*": 1, "[CH]1[CH][CH][CH]2[CH2][CH][CH]2[CH]1*": 1, "others": 2}, "formation_energy_eV": {"reaction": "8 CH4(g) → cyclo[CH2CHCHCHCHCHCHCH]* + 11.5 H2(g)", "rev-vdW-DF2": 7.98, "r²SCAN+rVV10": 9.13, "optB88-vdW": 7.76, "RPBE": 10.35, "range": "2.59 eV, 29% of their mean size (1.37 eV without RPBE)", "signs": "agree"}, "in_rev-vdW-DF2": {"bonded": "C to 1 Al (×3)", "bonds_to_the_slab_Å": {"C1–Al(s)": [2.11], "C7–Al(s)": [2.06], "C12–Al(s)": [2.06]}, "own_bonds_Å": {"C1–C3": 1.48, "C3–C5": 1.38, "C5–C7": 1.47, "C7–C9": 1.53, "C9–C12": 1.53, "C12–C14": 1.47, "C1–C16": 1.46, "C14–C16": 1.36}, "bader_charge_e": -1.77, "bader_charges_e": {"C1": -0.47, "C3": -0.09, "C5": -0.08, "C7": -0.53, "C9": 0.07, "C12": -0.53, "C14": -0.06, "C16": -0.05}, "work_function_eV": {"clean": 4.09, "with_it": 4.13}, "largest_move_of_a_slab_atom_Å": 0.47, "poses_and_their_eV_above_it_on_the_structures_mesh": [["C to 1 Al (×3)", 0.0], ["C to 1 Al (×3); C to 1 Cu", 0.05], ["C to 1 Al (×3)", 0.07], ["C to 1 Al (×3); C to 1 Cu", 0.25]], "structure_Å": "C1 0.00 0.00 2.29; H2 -1.06 0.00 2.57; C3 0.49 -1.39 2.41; H4 -0.35 -2.08 2.59; C5 1.71 -2.03 2.41; H6 1.62 -3.10 2.60; C7 3.10 -1.58 2.23; H8 3.75 -2.36 2.67; C9 3.60 -0.24 2.78; H10 4.70 -0.25 2.65; H11 3.43 -0.24 3.88; C12 3.13 1.12 2.25; H13 3.94 1.83 2.49; C14 1.87 1.74 2.69; H15 1.97 2.79 2.99; C16 0.60 1.27 2.70; H17 -0.16 2.00 3.00; Al(s) -0.21 0.02 0.19; Al(s) 3.35 -2.01 0.24; Al(s) 3.07 1.43 0.21"}, "run_times": ["a search for a fragment's poses with the learned potential PET-MAD (132 atoms): 1,421 s on 16 vCPUs (Intel Xeon).", "relaxations with a learned potential, and not DFT (132 atoms): 29 s on one shared H100.", "rev-vdW-DF2 relaxation of a slab, 6 runs (115 to 132 atoms): 109 to 368 s each on 16 vCPUs (AMD EPYC, Intel Xeon).", "rev-vdW-DF2 single point on a slab, with a search for lower electronic states, 4 runs (115 to 132 atoms): 61 to 696 s each on 16 vCPUs (AMD EPYC, Intel Xeon).", "r²SCAN+rVV10 single point on a slab, with a search for lower electronic states, 2 runs (115 to 132 atoms): 171 to 197 s each on 16 vCPUs (AMD EPYC).", "optB88-vdW single point on a slab, with a search for lower electronic states, 2 runs (115 to 132 atoms): 88 to 266 s each on 16 vCPUs (AMD EPYC, Intel Xeon).", "RPBE single point on a slab, with a search for lower electronic states, 2 runs (115 to 132 atoms): 43 to 71 s each on 16 vCPUs (AMD EPYC).", "rev-vdW-DF2 force constants of an adsorbate by finite differences in the DFT code, 3 runs (132 atoms): 714 to 2,283 s each on 16 vCPUs (AMD EPYC, Intel Xeon)."]}